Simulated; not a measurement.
{"formula": "YTe3", "space_group": "Cmcm", "property": "sound speeds, the Debye temperature, and rough estimates of the thermal conductivity", "method": {"name": "Christoffel's equation for sound, starting from the crystal as relaxed in rev-vdW-DF2", "program": "VASP 6.6.1", "run_in": "rev-vdW-DF2", "by_quantity": ["Debye temperature, longitudinal speed of sound, transverse speed of sound: rev-vdW-DF2, from the elastic constants"], "in_general": "The elastic constants, from strained cells in the ground state's own method, give the speeds and the Debye temperature. Cahill's model gives the conductivity of a glass, and Slack's formula a rough one for the crystal, with no scattering calculated and the anharmonicity guessed from Poisson's ratio. In our test on 51 measured crystals, with r²SCAN's elastic constants, Slack's was typically off by a factor of 2.6, either way. The ground state's own program gives the stresses. Our own scripts fit the elastic constants to them, and apply the published formulas."}, "caution": "Some of these results are doubtful; see the notes after them.", "values": {"longitudinal_sound_speed_of_a_polycrystal_in_km/s": 3.4, "shear_sound_speed_of_a_polycrystal_in_km/s": 1.9, "Debye_mean_of_the_sound_speeds_in_km/s": 2.03, "highest_sound_speed_in_any_direction_in_km/s": 4.52, "lowest_sound_speed_in_any_direction_in_km/s": 1.51, "acoustic_impedance_of_a_polycrystal_in_MRayl": 22.2, "Debye_temperature_from_the_elastic_constants_in_K": 195, "least_lattice_thermal_conductivity_at_300_K_by_Cahill's_model_in_W/(m_K)": 0.4, "lattice_thermal_conductivity_at_300_K_by_Slack's_formula_in_W/(m_K)": null}, "structure": {"cell": {"a": 4.321, "b": 25.609, "c": 4.329}, "sites": [["Y", "4c", 0, 0.1697, 0.25], ["Te", "4c", 0, 0.2941, 0.25], ["Te", "4c", 0, 0.5721, 0.25], ["Te", "4c", 0, 0.9279, 0.25]], "relaxed_in": "rev-vdW-DF2", "starting_structure": "a calculated one from the Materials Project"}, "notes_on_the_results": {"notes": ["Sound, from the elastic constants by VASP's rev-vdW-DF2: in a polycrystal 3.40 km/s lengthwise and 1.90 in shear, from a bulk modulus of 44.1 GPa, a shear modulus of 23.6 GPa and a density of 6.54 g/cm³. Its acoustic impedance is 22.2 MRayl.", "The three waves' speeds in km/s are 3.86, 2.79 and 1.51 along a; 2.99, 1.52 and 1.51 along b; 3.89, 2.79 and 1.52 along c. Over all directions they range from 1.51 to 4.52.", "Debye temperature: 195 K, from a mean speed of 2.03 km/s, which is over the single crystal's directions and weights the slowest waves most.", "Cahill's model gives 0.40 W/(m K) at 300 K for the conductivity that its lattice would have as a glass, which is roughly the least that it could have.", "In rev-vdW-DF2 it is a metal, whose electrons carry and scatter heat, so Slack's estimate is left out.", "A strain moves atoms by up to 0.07 Å, so a constant may depend on the strain's size."]}, "run_times": {"this_calculation": ["The learned potential PET-OMat, finite-difference Hessian to precondition DFT's relaxation, 7 runs (8 atoms): 11 to 12 s each on 4 vCPUs (AMD EPYC), summing to 81 s.", "VASP, rev-vdW-DF2 relaxation in a fixed cell for the elastic constants, 7 runs (8 atoms, 16×16×16 k-mesh): from 60 min (4 steps) to 5.6 h (10 steps) on 16 vCPUs, summing to 25 h.", "VASP, rev-vdW-DF2 single point for the elastic constants (8 atoms, 16×16×16 k-mesh): 19 min on 16 vCPUs (AMD EPYC).", "Together these used 413 vCPU-hours."]}}